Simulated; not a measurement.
{"step": "MoO2(NH2)Cl* → MoO2(HCl)(NH)*", "face": "β-Mo₂N(001)", "about": "Part of a network of reactions for the thermal atomic layer deposition of Mo2N on itself. The slab was cut from the crystal at rev-vdW-DF2's lattice (a = 4.244, c = 7.987 Å), and is 10.3 Å thick, with its lowest 67% of atoms held and Mo and N outermost. In rev-vdW-DF2 it had the lowest surface energy of 12 endings with the film's own formula, of 8 low-index faces that aren't polar, each in its smallest cell. In rev-vdW-DF2's tests of this slab with Cl, CO and an adatom, a finer k-mesh than the energies' moved an energy of adsorption by up to 0.03 eV (1.3%), a wider cell (where the site was the same) by 0.01 eV (0.4%), and more held layers by 0.01 eV (0.6%), where the percentages are of those energies' mean size. In rev-vdW-DF2 3.5% of the bulk crystal's phonon modes are imaginary, down to 125i cm⁻¹, so it may distort, though this slab didn't. By that functional's static energies this ending would take up more N wherever the film is stable, so a lone fragment here binds to a face that would probably be partly covered. Vibrations are taken on a rigid slab, so by the reduced mass the stretch of a bond to one of its N, other than H's, can be a quarter or more too low. The film is taken to be this form of the crystal, though it may grow in another, or be amorphous.", "method": "Plane-wave PAW DFT in our DFT code. rev-vdW-DF2 made the structures and vibrations, from starts that learned potentials proposed, and r²SCAN+rVV10, optB88-vdW and RPBE are single points on those structures. optB88-vdW is close kin to rev-vdW-DF2, so their agreement shows little, and RPBE has no dispersion, so it binds large fragments too weakly. A star marks what is adsorbed. Each fragment is alone in its cell on a clean face, where a film that grows is crowded and rough. Energies are electronic, with no zero-point energy unless they say so. The slab is Mo72N36, with its lowest 72 atoms held, in a cell of 1.08 nm² by 25 Å, with a dipole correction. Its k-mesh is 2×2 shifted for structures and 3×3 shifted for energies, which are extrapolated from a Gaussian smearing of 0.2 eV. Each energy had a search for lower electronic states. rev-vdW-DF2's also tested for a magnet, and the other methods have spin only where it found one. Wavenumbers are with the slab held still, so by the reduced mass the stretch of a bond to one of its atoms is too low, by up to about half where that atom is much the lighter. Reactants and products are each at their lowest found, and apart, from runs that aren't among those timed here. Atoms count as bonded within 1.22 times the sum of their covalent radii plus 0.1 Å, and hollows of different stacking aren't told apart.", "search": "The learned potential PET-MAD began 36 scans and 80 guesses with the bonds half made, and refined the lowest. DFT tried 1 of the lowest paths, and a lower one may exist. Moves between sites and conformers are taken to be faster than the step. One calculator jumped between all these structures, which is the likely cause of any warning on its trajectory's energy.", "known_errors": ["Against 15 barriers of small molecules on Ru, Rh, Ir and NiAl, derived from measurements (three are those of functionals that match molecular beams, one of them RPBE), the mean absolute error was 0.41 eV (46% of the mean size) in rev-vdW-DF2, 0.50 (55%) in r²SCAN+rVV10, 0.35 (39%) in optB88-vdW and 0.16 (18%) in RPBE. On average rev-vdW-DF2 put the 7 from the gas 0.56 eV (77%) too low, the 5 splittings on the surface 0.29 eV (31%) too low and the 3 recombinations 0.28 eV (22%) too high. In rev-vdW-DF2, 29 differences between them of over 0.2 eV (0.87 on average) were 58% off, and 86% had the right sign. So rev-vdW-DF2 missed our pass mark (0.2 eV and 25%, with differences under 50% off and 85% right in sign). RPBE met it. Trends between faces are barely tested. No measured case had a halogen, a precursor or a large ligand, or was on Mo or a silicide.", "In all 26 whole reactions that were checked against tabulated enthalpies (of metal halides, carbonyls and RuO₄), all four methods put the way from the gaseous precursor to the film too far uphill, by a mean 1.6 to 1.9 eV a molecule (47% to 57% of the mean size). Their spread doesn't show this error, and how it's shared among the steps is unknown.", "A random 162 steps were searched again on PET-MAD alone, about three times as hard and from another seed. In rev-vdW-DF2 its top was over 0.1 eV lower (about 14% of a typical barrier) in 24, and that much higher in 11. Only 10 of the lower ones were converged saddles that lead to the products, and those were at most 0.5 eV lower.", "As a test of the program alone, VASP made r²SCAN+rVV10 single points on the same structures for 1099 steps of smaller fragments without spin. Its barriers differed from our DFT code's by a mean 0.004 eV (0.6% of their mean size), and by at most 0.03."], "outcome": "On the lowest proposed path DFT found no saddle, and its products relaxed straight back to the reactants. The path may rise further, so the barrier is a lower bound for it. The top is no stationary point: DFT relaxed it with its reacting coordinates held where PET-MAD's path was highest, and with springs on any other bond within the adsorbate that was about to part.", "reaction_energy_eV": {"rev-vdW-DF2": 2.71, "r²SCAN+rVV10": 2.87, "optB88-vdW": 2.7, "RPBE": 2.37, "range": "0.50 eV, 19% of their mean size (0.17 eV without RPBE)", "signs": "agree"}, "in_rev-vdW-DF2": {"apart": {"MoO2(NH2)Cl*": "Mo to 4 Mo; Cl to 1 Mo; N to 1 Mo; O to 1 Mo (×2)", "MoO2(HCl)(NH)*": "Mo to 4 Mo; N to 1 Mo; O to 1 Mo (×2)"}, "along_the_path": {"before": {"eV_against_the_top_on_the_structures_mesh": -2.65, "parting_N3–H5_Å": 1.02, "forming_Cl2–H5_Å": 2.8, "bonded": "Mo to 4 Mo; Cl to 1 Mo; N to 1 Mo; O to 1 Mo (×2)"}, "top": {"eV_against_the_top_on_the_structures_mesh": 0.0, "parting_N3–H5_Å": 2.64, "forming_Cl2–H5_Å": 1.28, "bonded": "Mo to 4 Mo; Cl to 1 Mo; N to 1 Mo; O to 1 Mo (×2)"}}, "at_the_top": {"bonds_to_the_slab_Å": {"Mo1–Mo(s)": [2.68, 2.74, 2.76, 3.16], "Cl2–Mo(s)": [2.74], "N3–Mo(s)": [2.0], "O6–Mo(s)": [1.98], "O7–Mo(s)": [2.0]}, "own_bonds_Å": {"Mo1–Cl2": 2.85, "Mo1–N3": 1.97, "N3–H4": 1.02, "Cl2–H5": 1.28, "Mo1–O6": 1.9, "Mo1–O7": 1.82}, "bader_charge_e": -1.32, "bader_charges_e": {"Mo1": 1.51, "Cl2": -0.29, "N3": -1.23, "H4": 0.35, "H5": 0.3, "O6": -1.02, "O7": -0.94}, "work_function_eV": {"clean": 4.15, "with_it": 3.97}, "d_band_centre_of_the_bonded_atoms_when_clean_eV": -0.3, "largest_move_of_a_slab_atom_Å": 0.2, "wavenumbers_cm-1": "393i 166i 87 105 119 130 168 224 247 263 310 389 411 447 460 634 669 708 760 2790 3395", "structure_Å": "Mo1 0.00 0.00 1.71; Cl2 1.98 1.92 2.42; N3 -1.07 1.64 1.90; H4 -1.39 2.29 2.63; H5 1.18 2.93 2.38; O6 1.60 -1.02 1.86; O7 -1.29 -1.29 1.71; Mo(s) 1.74 1.71 -0.30; Mo(s) -1.26 -1.25 -0.30; Mo(s) -1.17 1.70 -0.09; Mo(s) 1.70 -1.19 -0.11"}}, "notes": ["In r²SCAN+rVV10 the top lies below the reactants or the products, so the barrier is only the rise to the higher of those."], "doubts": ["Some of these results are doubtful; see the notes after them."], "notes_on_the_results": {"doubts": ["The top had the program's warning on its electronic state: density in vacuum."]}, "run_times": ["a search for a fragment's poses with the learned potential PET-MAD (115 atoms): 855 s on 16 vCPUs (Intel Xeon).", "a search for a step's saddles with the learned potential PET-MAD (115 atoms): 3,295 s on 16 vCPUs (AMD EPYC).", "rev-vdW-DF2 search for a saddle and its ends in our DFT code, with the learned potential PET-MAD choosing the steps (115 atoms): 1,860 s on 16 vCPUs (Intel Xeon).", "rev-vdW-DF2 relaxation of a slab in our DFT code (108 atoms): 56 s on 16 vCPUs (AMD EPYC).", "rev-vdW-DF2 single point on a slab in our DFT code, with a search for lower electronic states, 3 runs (108 to 115 atoms): 35 to 1,654 s each on 16 vCPUs (AMD EPYC, Intel Xeon).", "r²SCAN+rVV10 single point on a slab in our DFT code, with a search for lower electronic states, 2 runs (108 to 115 atoms): 199 to 332 s each on 16 vCPUs (AMD EPYC, Intel Xeon).", "optB88-vdW single point on a slab in our DFT code, with a search for lower electronic states, 2 runs (108 to 115 atoms): 183 to 247 s each on 16 vCPUs (Intel Xeon).", "RPBE single point on a slab in our DFT code, with a search for lower electronic states, 2 runs (108 to 115 atoms): 161 to 180 s each on 16 vCPUs (Intel Xeon).", "rev-vdW-DF2 force constants of an adsorbate by finite differences in our DFT code, 2 runs (115 atoms): 327 to 1,599 s each on 16 vCPUs (AMD EPYC, Intel Xeon)."]}